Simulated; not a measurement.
{"material": "Fm-3m ThGe(100) on P6₃/mmc Ti₂GaN(0001)", "family": "joints between two conductors", "design": {"substrate": "Ti2GaN", "film": "ThGe", "fit": 1}, "method": "One abrupt interface between two stoichiometric slabs in vacuum, at 0 K, with the film strained to the substrate. Indices are on the axes of each space group's standard setting. Each crystal was relaxed beforehand in r²SCAN+rVV10 in VASP. The learned potential PET-MAD ranked its faces and endings, and with D3 chose the arrangement, and but for magnetic metals and some other magnets set the film's thinning and inner displacements and each slab's far face, which DFT holds as they are. r²SCAN+rVV10 in our DFT code (PAW, 480 eV, dipole correction) relaxed up to 6 Å on each side of the interface, and the same atoms of each slab alone, for up to three pairs of endings. The values are those of the pair with the highest work of separation less the cost of its two cuts, which is the potential's less what the bare slabs gain in DFT.", "check_against_measurements": {"summary": "The works were compared with published values for 30 pairs. The 6 pairs of solid elements, whose values rest on estimated surface energies, were 0.27 J/m² off (root mean square), but the 24 of a metal on a carbide, nitride or boride, mostly measured as liquid drops and then raised by 28% (the median by which the solid metals' calculated surface energies exceed their liquids' measured surface tensions), were 1.3 J/m² too high on average, and their differences hardly beat predicting none (1.15 against 1.26 J/m²). The work functions of 41 faces, nearly all of elements, were 0.31 eV off, and 0.11 eV too low on average. Works between other compounds, and the distance, are unchecked. About a fifth of the library was added after this comparison: most of its magnets, ordered alloys and semimetals, every crystal of over 24 atoms, and those with Pr, Nd or a noble gas.", "properties": {"work of separation": {"bar": "missed, with an error in a change of 1.18 J/m², against a bar of 0.45 and 1.44 for predicting no change", "least_change_taken_as_resolved": "1.45 J/m²"}, "contact potential": {"bar": "missed, with an error in a change of 0.41 eV, against a bar of 0.30 and 0.82 for predicting no change", "least_change_taken_as_resolved": "0.45 eV"}}}, "warnings": ["Nothing tests how far the two crystals would react in time, or whether this interface could be grown. Other faces, endings or oxygen contents can give very different values."], "substrate": {"formula": "Ti2GaN", "space_group": "P6_3/mmc", "lattice_lengths_A": [2.993, 2.993, 13.243], "face": "(0001)", "cells_in_the_ending": 1, "outer_planes_before_relaxing": "Ti, N at 1.2 Å, Ti at 2.3 Å", "on_the_relaxed_bare_face": "each element's outermost atom lies at a depth of 0.0 Å for Ti, 1.1 Å for N and 4.4 Å for Ga", "bare_work_function_eV": 4.87}, "film": {"formula": "ThGe", "space_group": "Fm-3m", "lattice_lengths_A": [6.074, 6.074, 6.074], "face": "(100)", "cells_in_the_ending": 1, "outer_planes_before_relaxing": "ThGe, ThGe at 3.0 Å", "on_the_relaxed_bare_face": "each element's outermost atom lies at a depth of 0.0 Å for Ge and 0.1 Å for Th", "note": "The lattice lengths are the unstrained crystal's, and the bare levels the strained film's.", "bare_work_function_eV": 3.89}, "fit": "5 cells of ThGe(100) on 12 of Ti₂GaN(0001), with [001] along [11-20], in 93.1 Å² and 136 atoms; the film is strained by +2.4% and −1.5% in the plane and +0.2% along its normal", "values": {"work_of_separation_J_per_m2": 3.13, "shortest_distance_across_A": 2.56, "contact_potential_eV": -0.98}, "standard_errors": {}, "definitions": {"work_of_separation_J_per_m2": "The energy to part the interface into two relaxed slabs, with the film still strained.", "shortest_distance_across_A": "The shortest distance between an atom of the substrate and one of the film.", "contact_potential_eV": "The film's work function less the substrate's, on the bare faces that join."}, "search": ["the learned potential PET-MAD, with D3's dispersion, relaxed 32 placings of 2 pairs of endings, and has a work of separation of 3.47 J/m² for this one", "Ti₂GaN ends, before relaxing and in one cell of its face, in Ti, N at 1.2 Å, Ti at 2.3 Å", "ThGe ends, before relaxing and in one cell of its face, in ThGe, ThGe at 3.0 Å"], "other_endings": ["in the same DFT with Ti₂GaN ending in Ga, Ti at 2.2 Å, which ranks 0.95 J/m² behind: contact potential −0.32 eV and work of separation 2.19 J/m², with a bare work function of 4.22 eV for Ti₂GaN and Ge–Ga nearest across (its joined cell's furthest atom, of Ga, moved 0.31 Å)"], "bonding": "shortest distance across 2.56 Å (Ge–Ti, the film's atom first); contacts within 1.17 times their covalent radii and 0.7 Å of both atoms' shortest: Ge–Ti 12.9 per nm² at 2.56–3.14 Å, Th–Ti 10.7 per nm² at 2.90–3.42 Å", "structure": {"cell_A": [[5.986, 0.0, 0.0], [-2.993, 15.552, 0.0], [0.0, 0.0, 35.84]], "symbols": "Ga Ti N Ti Ga Ti N Ti Ga Ti N Ti Ga Ti N Ti Ga Ti N Ti Ga Ti N Ti Ga Ti N Ti Ga Ti N Ti Ga Ti N Ti Ga Ti N Ti Ga Ti N Ti Ga Ti N Ti Ga Ti N Ti Ga Ti N Ti Ga Ti N Ti Ga Ti N Ti Ga Ti N Ti Ga Ti N Ti Ga Ti N Ti Ga Ti N Ti Ga Ti N Ti Ga Ti N Ti Ga Ti N Ti Ga Ti N Ti Th Ge Th Ge Th Ge Th Ge Th Ge Th Ge Th Ge Th Ge Th Ge Th Ge Th Ge Th Ge Th Ge Th Ge Th Ge Th Ge Th Ge Th Ge Th Ge Th Ge", "substrate_atoms": 96, "positions_from_the_learned_potential_A": [[-0.0, 1.73, 6.52], [1.49, 0.86, 8.67], [5.98, 0.0, 9.83], [-0.01, 1.73, 10.98], [1.5, 0.86, 13.12], [0.0, 1.72, 15.2], [0.01, 0.01, 16.4], [1.49, 0.94, 17.53], [2.99, 1.73, 6.52], [4.49, 0.86, 8.67], [2.99, 0.0, 9.83], [2.99, 1.73, 10.98], [4.49, 0.86, 13.12], [2.99, 1.72, 15.2], [2.98, 0.01, 16.4], [4.49, 0.92, 17.4], [1.49, 4.32, 6.52], [2.99, 3.46, 8.67], [1.49, 2.59, 9.83], [1.49, 4.32, 10.98], [2.99, 3.46, 13.12], [1.49, 4.34, 15.2], [1.49, 2.6, 16.29], [2.98, 3.45, 17.45], [-0.0, 6.91, 6.52], [1.49, 6.05, 8.67], [-0.0, 5.19, 9.83], [-0.01, 6.91, 10.98], [1.5, 6.05, 13.12], [0.01, 6.94, 15.25], [0.0, 5.18, 16.34], [1.48, 5.98, 17.55], [-1.5, 9.5, 6.52], [-0.0, 8.64, 8.67], [4.48, 7.78, 9.83], [-1.5, 9.51, 10.98], [-0.0, 8.64, 13.12], [-1.5, 9.5, 15.3], [4.49, 7.77, 16.43], [-0.0, 8.58, 17.66], [4.49, 4.32, 6.52], [-0.0, 3.46, 8.67], [4.48, 2.59, 9.83], [4.48, 4.32, 10.98], [-0.0, 3.46, 13.12], [4.49, 4.32, 15.2], [4.49, 2.61, 16.31], [0.01, 3.45, 17.46], [2.99, 6.91, 6.52], [4.49, 6.05, 8.67], [2.99, 5.19, 9.83], [2.99, 6.91, 10.98], [4.49, 6.05, 13.12], [2.98, 6.93, 15.26], [2.98, 5.18, 16.35], [4.49, 6.0, 17.4], [1.49, 9.5, 6.52], [2.99, 8.64, 8.67], [1.49, 7.78, 9.83], [1.49, 9.51, 10.98], [2.99, 8.64, 13.12], [1.5, 9.5, 15.32], [1.5, 7.75, 16.45], [3.0, 8.58, 17.67], [-0.0, 12.1, 6.52], [1.49, 11.23, 8.67], [-0.0, 10.37, 9.83], [-0.01, 12.1, 10.98], [1.5, 11.23, 13.12], [-0.0, 12.1, 15.3], [0.0, 10.35, 16.47], [1.49, 11.27, 17.58], [-1.5, 14.69, 6.52], [-0.0, 13.82, 8.67], [-1.5, 12.96, 9.83], [-1.5, 14.69, 10.98], [-0.0, 13.82, 13.12], [-1.5, 14.68, 15.29], [-1.5, 12.98, 16.45], [0.0, 13.88, 17.66], [2.99, 12.1, 6.52], [-1.5, 11.23, 8.67], [2.99, 10.37, 9.83], [2.99, 12.1, 10.98], [-1.5, 11.23, 13.12], [3.0, 12.1, 15.3], [2.99, 10.35, 16.48], [-1.5, 11.2, 17.57], [1.49, 14.69, 6.52], [2.99, 13.82, 8.67], [1.49, 12.96, 9.83], [1.49, 14.69, 10.98], [2.99, 13.82, 13.12], [1.5, 14.66, 15.27], [1.5, 12.98, 16.45], [2.99, 13.87, 17.66], [1.55, 0.34, 29.15], [4.54, 0.34, 29.32], [4.54, 0.34, 26.21], [1.54, 0.34, 26.22], [1.53, 0.29, 23.19], [4.53, 0.35, 23.2], [4.52, 0.36, 20.34], [1.52, 0.01, 19.89], [1.55, 6.56, 29.15], [4.54, 6.56, 29.32], [4.54, 6.56, 26.21], [1.54, 6.56, 26.22], [1.56, 6.61, 23.19], [4.55, 6.57, 23.21], [4.58, 6.55, 20.35], [1.58, 6.87, 19.94], [4.54, 3.45, 29.15], [1.55, 3.45, 29.32], [1.55, 3.45, 26.21], [4.54, 3.45, 26.22], [4.53, 3.45, 23.21], [1.54, 3.46, 23.2], [1.5, 3.43, 20.31], [4.5, 3.49, 19.64], [1.55, 12.78, 29.15], [-1.44, 12.78, 29.32], [-1.45, 12.78, 26.21], [1.54, 12.78, 26.22], [1.54, 12.8, 23.23], [-1.46, 12.77, 23.27], [-1.47, 12.6, 20.44], [1.52, 12.88, 19.81], [-1.45, 9.67, 29.15], [1.55, 9.67, 29.32], [1.55, 9.67, 26.21], [-1.45, 9.67, 26.22], [-1.46, 9.66, 23.24], [1.54, 9.69, 23.28], [1.52, 9.84, 20.44], [-1.47, 9.58, 19.75]], "relaxed_positions_A": [[-0.0, 1.73, 6.52], [1.49, 0.86, 8.67], [5.98, 0.0, 9.83], [-0.01, 1.73, 10.98], [1.5, 0.86, 13.12], [0.0, 1.71, 15.23], [0.01, 0.01, 16.42], [1.5, 0.94, 17.55], [2.99, 1.73, 6.52], [4.49, 0.86, 8.67], [2.99, 0.0, 9.83], [2.99, 1.73, 10.98], [4.49, 0.86, 13.12], [2.99, 1.71, 15.23], [2.99, 0.01, 16.42], [4.49, 0.92, 17.46], [1.49, 4.32, 6.52], [2.99, 3.46, 8.67], [1.49, 2.59, 9.83], [1.49, 4.32, 10.98], [2.99, 3.46, 13.12], [1.5, 4.33, 15.24], [1.5, 2.61, 16.32], [2.99, 3.45, 17.49], [-0.0, 6.91, 6.52], [1.49, 6.05, 8.67], [-0.0, 5.19, 9.83], [-0.01, 6.91, 10.98], [1.5, 6.05, 13.12], [0.01, 6.92, 15.27], [0.0, 5.18, 16.38], [1.5, 5.99, 17.59], [-1.5, 9.5, 6.52], [-0.0, 8.64, 8.67], [4.48, 7.78, 9.83], [-1.5, 9.51, 10.98], [0.0, 8.64, 13.12], [-1.5, 9.5, 15.32], [4.49, 7.76, 16.42], [-0.0, 8.59, 17.66], [4.49, 4.32, 6.52], [-0.0, 3.46, 8.67], [4.48, 2.59, 9.83], [4.48, 4.32, 10.98], [0.0, 3.46, 13.12], [4.49, 4.32, 15.22], [4.49, 2.61, 16.33], [0.01, 3.45, 17.49], [2.99, 6.91, 6.52], [4.49, 6.05, 8.67], [2.99, 5.19, 9.83], [2.99, 6.91, 10.98], [4.49, 6.05, 13.12], [2.98, 6.92, 15.27], [2.99, 5.18, 16.38], [4.49, 6.01, 17.47], [1.49, 9.5, 6.52], [2.99, 8.64, 8.67], [1.49, 7.78, 9.83], [1.49, 9.51, 10.98], [2.99, 8.64, 13.12], [1.5, 9.5, 15.33], [1.5, 7.75, 16.48], [3.0, 8.59, 17.67], [-0.0, 12.1, 6.52], [1.49, 11.23, 8.67], [-0.0, 10.37, 9.83], [-0.01, 12.1, 10.98], [1.5, 11.23, 13.12], [0.0, 12.1, 15.32], [0.01, 10.35, 16.49], [1.5, 11.26, 17.61], [-1.5, 14.69, 6.52], [-0.0, 13.82, 8.67], [-1.5, 12.96, 9.83], [-1.5, 14.69, 10.98], [0.0, 13.82, 13.12], [-1.5, 14.67, 15.32], [-1.5, 12.97, 16.47], [0.02, 13.89, 17.68], [2.99, 12.1, 6.52], [-1.5, 11.23, 8.67], [2.99, 10.37, 9.83], [2.99, 12.1, 10.98], [-1.5, 11.23, 13.12], [2.99, 12.1, 15.32], [2.99, 10.35, 16.49], [-1.49, 11.2, 17.59], [1.49, 14.69, 6.52], [2.99, 13.82, 8.67], [1.49, 12.96, 9.83], [1.49, 14.69, 10.98], [2.99, 13.82, 13.12], [1.5, 14.67, 15.29], [1.5, 12.99, 16.47], [2.98, 13.89, 17.68], [1.52, 0.32, 29.17], [4.51, 0.32, 29.34], [4.51, 0.32, 26.23], [1.52, 0.32, 26.24], [1.51, 0.32, 23.17], [4.51, 0.29, 23.23], [4.5, 0.33, 20.31], [1.51, -0.06, 19.91], [1.52, 6.54, 29.17], [4.51, 6.54, 29.34], [4.51, 6.54, 26.23], [1.52, 6.54, 26.24], [1.52, 6.54, 23.17], [4.51, 6.56, 23.23], [4.51, 6.55, 20.32], [1.52, 6.79, 20.05], [4.51, 3.43, 29.17], [1.52, 3.43, 29.34], [1.52, 3.43, 26.23], [4.51, 3.43, 26.24], [4.51, 3.43, 23.14], [1.52, 3.43, 23.24], [1.51, 3.41, 20.29], [4.5, 3.47, 19.73], [1.52, 12.76, 29.17], [-1.47, 12.76, 29.34], [-1.48, 12.76, 26.23], [1.52, 12.77, 26.24], [1.51, 12.75, 23.22], [-1.48, 12.78, 23.31], [-1.49, 12.57, 20.44], [1.51, 12.83, 19.84], [-1.48, 9.65, 29.17], [1.52, 9.65, 29.34], [1.52, 9.65, 26.23], [-1.48, 9.65, 26.24], [-1.48, 9.67, 23.24], [1.52, 9.65, 23.32], [1.5, 9.76, 20.45], [-1.49, 9.55, 19.77]], "largest_force_eV_per_A": 0.044}, "run_times": ["structure search with the learned potential PET-MAD and D3 (136 atoms): 175 s on 16 vCPUs (AMD EPYC).", "r²SCAN+rVV10 relaxation of a slab in our DFT code, 5 runs (40 to 136 atoms): 91 to 792 s each on 16 vCPUs (AMD EPYC, Intel Xeon).", "r²SCAN+rVV10 single point of a slab in our DFT code, 5 runs (40 to 136 atoms): 35 to 349 s each on 16 vCPUs (AMD EPYC, Intel Xeon)."]}